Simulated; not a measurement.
{"formula": "LiB2N2H11", "space_group": "P2_1/c", "property": "band gap", "method": {"name": "HSE06, without phonons or spin–orbit coupling, but for the values that name the coupling", "program": "dft"}, "notes": ["HSE06's band edges were sought on its k-mesh, at points where the ground state's bands lie at or near their edges, and where its own levels pointed to a narrower gap. So a place that symmetry doesn't fix is usually taken from those bands, and is only rough.", "Coordinates of k are in the reciprocal axes of the conventional cell."], "structure": {"cell": {"a": 6.765, "b": 14.346, "c": 5.021, "beta": 99.48}, "sites": [["Li", "4e", 0.0903, 0.0828, 0.1999], ["B", "4e", 0.0611, 0.587, 0.7746], ["B", "4e", 0.4291, 0.1445, 0.0994], ["N", "4e", 0.0038, 0.6516, 0.9945], ["N", "4e", 0.4554, 0.1237, 0.7967], ["H", "4e", 0.0828, 0.2055, 0.5883], ["H", "4e", 0.0827, 0.0367, 0.821], ["H", "4e", 0.1185, 0.6282, 0.5842], ["H", "4e", 0.129, 0.6834, 0.0942], ["H", "4e", 0.1971, 0.5344, 0.8751], ["H", "4e", 0.2746, 0.1891, 0.0933], ["H", "4e", 0.344, 0.0818, 0.7011], ["H", "4e", 0.4105, 0.5925, 0.7158], ["H", "4e", 0.419, 0.0707, 0.2159], ["H", "4e", 0.4278, 0.6893, 0.2921], ["H", "4e", 0.4528, 0.1842, 0.6884]], "relaxed_in": "r²SCAN+rVV10", "starting_structure": "a calculated one from the Materials Project"}, "values": {"band_gap_eV": 6.36, "gap_type": "indirect", "valence_top_at": "near k = (0.08, 0.07, 0.41)", "conduction_bottom_at": "Γ", "least_direct_gap_eV": 6.41, "least_direct_gap_at": "near k = (0.16, 0, −0.43)", "band_gap_with_spin_orbit_eV": 6.36}, "ground_state": {"method": "r²SCAN+rVV10", "program": "dft", "energy_above_hull_meV_per_atom": 42, "band_gap_eV": 5.33, "magnetic_order": "none"}, "notes_on_the_results": {"notes": ["Spin–orbit coupling doesn't change the gap in r²SCAN on this structure, and so is taken not to change HSE06's."], "on_the_method": {"known_error": "In our tests on 19 crystals other than halides to which it gave over 6 eV, HSE06 missed the measured gap, mostly an edge of absorption, by 0.65 eV on average, and was usually too narrow."}}, "run_times": {"this_property": ["HSE06 single point with band energies (64 atoms, 12 k-points, bands at 9 k-points): 38 s on 16 vCPUs (AMD EPYC).", "r²SCAN single point, 2 runs (64 atoms): 6 s (20 k-points) and 13 s (80 k-points) on 16 vCPUs (AMD EPYC).", "r²SCAN single point with band energies, 3 runs (64 atoms, 20 k-points): from 10 s (bands at 31 k-points) to 23 s (bands at 64 k-points) on 16 vCPUs (AMD EPYC), summing to 44 s.", "r²SCAN+SOC single point with band energies (64 atoms, 20 k-points, with a search for the band edges over many further k-points): 25 s on 16 vCPUs (AMD EPYC).", "Together these used 34 vCPU-minutes.", "Of these, the runs added for a study of the band edges with spin–orbit coupling (methods run: r²SCAN, r²SCAN+SOC) used 23 vCPU-minutes.", "A calculation may also rest on runs that weren't added for it."]}}